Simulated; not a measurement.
{"formula": "BaSr2Al5", "space_group": "P6_3/mmc", "property": "plasma frequency and Fermi velocity", "method": {"name": "r²SCAN", "program": "The DFT code and BoltzTraP2 26.3.1", "known_error": "In our tests on 28 metals, its plasma frequencies missed the measured ones by 13% in the median and were mostly too high, most of all in the magnets Fe and FeSn, at 1.7 and 2.6 times the measured."}, "notes": ["BoltzTraP2 interpolated the bands from 260 irreducible k-points. The sums over the Fermi surface are at 300 K, without spin–orbit coupling. The plasma frequency is Drude's, unscreened. All electrons are taken to have one mean free path λ, which isn't calculated. Correlations that make electrons heavier are left out."], "values": {"plasma_frequency_eV": 2.86, "rms_fermi_velocity_1e5_m_per_s": 4.63, "resistivity_times_mean_free_path_1e-16_ohm_m2": 29.6, "lowest_plasma_frequency_eV": 2.48, "highest_plasma_frequency_eV": 3.04, "resistivity_times_mean_free_path_along_best_axis_1e-16_ohm_m2": 28.3, "resistivity_times_mean_free_path_along_worst_axis_1e-16_ohm_m2": 32.6}, "structure": {"cell": {"a": 5.884, "c": 14.542}, "sites": [["Ba", "2a", 0, 0, 0], ["Sr", "4f", "1/3", "2/3", 0.1267], ["Al", "4f", "1/3", "2/3", 0.6081], ["Al", "6h", 0.8398, 0.6796, 0.25]], "relaxed_in": "r²SCAN", "starting_structure": "a calculated one, made by putting other elements into a structure from the Materials Project or the Crystallography Open Database and relaxing it with the learned potential PET-OMat"}, "ground_state": {"method": "r²SCAN", "program": "dft", "energy_above_hull_meV_per_atom": 0, "magnetic_order": "none"}, "notes_on_the_results": {"notes": ["The plasma frequency is 3.04 eV in the ab plane and 2.48 along c, with a root mean square of 2.86. On their own k-mesh, these sums have 0.40 states per eV and atom at the Fermi level.", "The resistivity times λ is 28.3 × 10⁻¹⁶ Ω m² in the ab plane and 32.6 along c, with a harmonic mean of 29.6."]}, "run_times": {"this_property": ["r²SCAN single point with band energies, 7 runs (16 atoms, 147 k-points): from 7 s (bands at 30 k-points) to 28 s (bands at 320 k-points) on 16 vCPUs (AMD EPYC), summing to 1.8 min.", "BoltzTraP2, band interpolation and Boltzmann transport, 4 runs (16 atoms): from 3 s (8 bands, 120 irreducible k-points) to 5 s (8 bands, 48 irreducible k-points) on 4 vCPUs (Intel Xeon), summing to 16 s.", "Together these used 30 vCPU-minutes."]}}